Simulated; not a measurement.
{"material": "amorphous SiO₂/largely crystalline HfO₂ with an oxide layer of 50% Be and 50% In", "family": "dipole layers between amorphous silica and largely crystalline hafnia", "design": {"dopant": "Be", "codopant": "In", "share": 50}, "added_cations_1e14_per_cm2": {"Be": 3.63, "In": 3.63}, "method": "Learned potentials made this structure. NEP89 quenched the two films, and PET-MAD relaxed them, and then, with every mass set to 25 u, melted the middle of the stack at 5000 K, held it at 3200 K for 4.5 ps, cooled it to 1400 K in 9 ps and then to 100 K, and relaxed it. r²SCAN at 500 eV (PAW, Γ point, dipole correction) then relaxed it for up to 12 steps, towards 0.12 eV/Å. Atoms tagged 0 stayed where the potentials put them, and those tagged 2 moved as one body. The undoped stacks' and crystalline oxides' values were calculated beforehand in the DFT code, with the same PAW files. A threshold shift is the vacuum step of a blank, which is the same stack with a layer of HfO₂, less this stack's.", "check_against_measurements": "This method missed its check: for six elements, differences between mean shifts were 0.32 V off, where 0.25 was allowed and predicting no change gives 0.44. That supports a large change's direction, and not its size. The other quantities are unchecked. No measured shift was compared for Be. No measured shift was compared for In.", "limits": "There is no silicon channel, gate metal or fixed charge, and the layer was put at the interface by hand. The potentials have no explicit long-range electrostatics. PET-MAD's energies favour large dipoles more than r²SCAN's do, so it probably exaggerates differences between layers. The slab's free faces can set its gap. The melt's height is fixed by an assumed volume for each oxide, which the added thickness mostly repeats.", "note": "This is one small glass. Its step scatters from glass to glass by 0.6 to 1.2 V, depending on the layer, so only the mean of many is a prediction. A state's shares are as the DFT code divides it among the atoms, and another division would give other shares.", "zero_of_the_shifts": "The blank only adds HfO₂ to HfO₂, which should shift nothing, yet its vacuum step lies 0.26 ± 0.05 V from that of the stack with no layer, for an unknown cause. So the zero of these shifts is unsure by about that much, and those from the blank were mostly more negative than the measured ones. This layer's mean shift is negative from the blank and positive from the stack with no layer, so the calculation doesn't show which way it moves a threshold.", "threshold_shift_of_all_cells_V": {"mean": -0.078, "standard_error": 0.077, "cells": 125, "mean_from_the_stack_with_no_layer": 0.182}, "r2SCAN": {"vacuum_step_hafnia_less_silica_eV": -1.888, "slab_gap_eV": 3.451, "highest_filled_state_shares": {"Si": 0.01, "O": 0.94, "Hf": 0.04, "Be": 0.0, "In": 0.01}, "lowest_empty_state_shares": {"Si": 0.04, "O": 0.53, "Hf": 0.05, "Be": 0.02, "In": 0.36}, "threshold_shift_V": -0.024, "largest_force_left_eV_per_angstrom": 0.081, "dopants": {"Be": {"effective_coordination_number": 3.32, "oxygen_bond_angstrom": 1.615, "share_of_its_oxygens_on_Si": 0.75, "share_of_its_oxygens_on_Hf": 0.33}, "In": {"effective_coordination_number": 4.71, "oxygen_bond_angstrom": 2.154, "share_of_its_oxygens_on_Si": 0.72, "share_of_its_oxygens_on_Hf": 0.39}}, "Si_O_Si_bridges": 40, "oxygens_on_one_Si": 16, "O_O_bonds": 0}, "structure_from_the_learned_potentials": {"cell_angstrom": [10.5, 10.5, 28.0], "elements": "Si Si O O O O Si Si O Si Si Si O O Si O O O O O Si Si Si O Si Si O O Si Si O Si O O O O O Si Si O O O O O O O O O O O Si O Si O O O Si O O O Si O O O O O O O O Si Si O O O O O O O O Hf Hf O Hf Hf O O Hf O O Hf Hf O O O Hf O O O O O O O Hf O O Hf Hf Hf Hf O O Hf Hf O O O Hf Hf O O O O O O Hf O O Hf Hf O O O O Hf O O Hf O O O Hf O Hf O Be O In In Be O O Be In O O O O O In O O Be", "tags": "010100010111011111010101011000001110111100011011101101011010000110011010122222112222222112211212121211111112222112212221112122121212211111221111111111111111111111", "positions_angstrom": [[0.085, 1.847, 6.132], [1.173, 8.276, 9.189], [5.733, 1.923, 8.795], [2.203, 5.071, 13.7], [9.48, 2.924, 5.501], [9.494, 8.159, 6.072], [8.336, 3.964, 6.128], [2.641, 10.088, 11.392], [6.788, 7.422, 5.843], [3.886, 4.161, 10.927], [6.844, 1.226, 9.834], [2.262, 8.168, 13.595], [6.843, 3.628, 5.554], [1.589, 7.259, 12.433], [5.476, 8.995, 10.486], [8.199, 4.315, 12.06], [5.642, 5.735, 13.397], [1.71, 9.234, 10.372], [8.656, 5.58, 6.024], [8.677, 8.665, 10.338], [0.212, 9.227, 6.424], [1.682, 5.651, 12.279], [4.4, 2.756, 8.4], [1.318, 2.306, 13.523], [8.275, 7.118, 6.504], [8.966, 7.365, 9.501], [4.211, 9.695, 11.216], [4.267, 8.167, 5.061], [3.259, 9.254, 5.811], [3.869, 7.798, 8.18], [1.657, 8.867, 5.7], [5.261, 3.991, 5.814], [6.958, 1.563, 11.455], [8.54, 5.986, 10.321], [6.4, 8.036, 11.461], [4.216, 2.88, 5.189], [6.392, 10.155, 9.822], [7.342, 1.523, 13.067], [9.375, 4.68, 11.044], [3.51, 3.275, 9.627], [1.594, 2.156, 5.583], [10.28, 0.24, 5.936], [2.362, 7.375, 8.607], [4.88, 7.962, 9.406], [3.574, 9.684, 15.555], [8.092, 7.309, 8.124], [9.813, 3.64, 9.865], [5.363, 4.682, 10.713], [0.391, 0.27, 14.624], [3.715, 9.208, 7.382], [10.369, 1.756, 14.146], [8.484, 8.365, 13.002], [5.203, 6.975, 5.74], [0.236, 5.082, 11.818], [8.313, 3.641, 7.709], [7.096, 10.5, 13.687], [7.651, 9.037, 14.196], [0.012, 2.103, 7.734], [0.066, 7.133, 9.462], [4.516, 6.73, 7.18], [3.172, 1.799, 5.86], [5.078, 5.465, 5.115], [3.427, 1.845, 7.471], [2.3, 9.683, 12.974], [8.88, 9.234, 15.337], [3.462, 0.288, 5.304], [4.916, 3.97, 7.427], [6.463, 2.567, 13.91], [8.315, 1.554, 9.198], [9.313, 2.744, 8.602], [5.135, 6.985, 14.373], [0.502, 9.185, 8.042], [7.916, 0.794, 17.24], [4.272, 4.294, 21.126], [1.795, 2.538, 22.884], [4.604, 6.043, 22.938], [9.854, 2.536, 22.938], [1.795, 6.041, 22.885], [3.498, 2.72, 15.328], [9.271, 6.136, 17.519], [3.161, 9.54, 21.411], [7.044, 9.542, 22.882], [5.749, 7.789, 22.512], [0.498, 4.286, 22.514], [4.272, 0.791, 21.127], [1.744, 7.791, 20.925], [0.497, 7.787, 22.512], [5.036, 7.868, 17.418], [0.311, 2.782, 18.579], [0.5, 0.786, 22.514], [8.412, 9.539, 21.411], [10.26, 2.749, 15.482], [5.607, 6.006, 18.995], [9.524, 0.788, 21.126], [4.081, 2.587, 17.577], [6.994, 7.787, 20.925], [2.576, 0.997, 17.236], [1.795, 9.538, 22.884], [0.262, 9.512, 19.076], [7.046, 6.042, 22.885], [0.288, 5.728, 16.09], [2.782, 9.514, 19.076], [6.758, 4.282, 18.787], [5.576, 2.572, 19.109], [5.163, 0.888, 17.285], [1.413, 7.801, 18.811], [1.538, 4.364, 18.912], [3.16, 6.043, 21.411], [5.747, 0.789, 22.513], [4.603, 9.539, 22.938], [7.042, 2.538, 22.883], [4.086, 9.665, 17.445], [9.196, 9.529, 17.571], [9.855, 6.037, 22.936], [1.744, 4.29, 20.928], [4.615, 6.005, 15.553], [8.411, 2.536, 21.412], [8.411, 6.038, 21.411], [4.601, 2.543, 22.939], [8.084, 9.555, 19.255], [2.838, 2.598, 19.266], [7.955, 7.711, 17.37], [9.522, 4.285, 21.127], [8.14, 2.519, 19.21], [3.161, 2.542, 21.411], [6.994, 0.789, 20.927], [3.687, 3.199, 12.283], [5.746, 4.291, 22.514], [9.201, 2.376, 17.384], [6.992, 4.291, 20.928], [8.127, 5.978, 19.282], [1.744, 0.792, 20.926], [9.522, 7.788, 21.124], [6.581, 7.818, 18.848], [10.491, 7.926, 17.196], [2.615, 4.33, 17.202], [6.625, 0.832, 18.83], [5.27, 4.214, 17.289], [4.273, 7.791, 21.124], [9.854, 9.537, 22.938], [1.328, 0.784, 18.776], [2.407, 7.324, 17.097], [4.132, 6.032, 17.502], [5.576, 9.613, 19.062], [7.929, 8.517, 11.615], [10.396, 0.674, 17.312], [2.537, 0.782, 14.988], [1.47, 4.142, 15.328], [2.386, 2.262, 12.31], [3.788, 7.674, 13.785], [2.868, 6.036, 19.294], [10.383, 9.297, 14.772], [6.754, 5.776, 11.642], [6.361, 8.064, 14.624], [9.005, 1.729, 13.298], [2.769, 5.321, 11.121], [2.358, 1.139, 11.336], [8.309, 4.3, 17.263], [4.837, 3.805, 14.034], [1.108, 8.211, 14.805], [0.282, 5.971, 18.89], [1.055, 7.216, 16.139]]}, "structure_after_r2SCAN": {"cell_angstrom": [10.5, 10.5, 28.0], "elements": "Si Si O O O O Si Si O Si Si Si O O Si O O O O O Si Si Si O Si Si O O Si Si O Si O O O O O Si Si O O O O O O O O O O O Si O Si O O O Si O O O Si O O O O O O O O Si Si O O O O O O O O Hf Hf O Hf Hf O O Hf O O Hf Hf O O O Hf O O O O O O O Hf O O Hf Hf Hf Hf O O Hf Hf O O O Hf Hf O O O O O O Hf O O Hf Hf O O O O Hf O O Hf O O O Hf O Hf O Be O In In Be O O Be In O O O O O In O O Be", "tags": "010100010111011111010101011000001110111100011011101101011010000110011010122222112222222112211212121211111112222112212221112122121212211111221111111111111111111111", "positions_angstrom": [[0.085, 1.847, 6.132], [1.16, 8.257, 9.175], [5.733, 1.923, 8.795], [1.961, 5.115, 13.636], [9.48, 2.924, 5.501], [9.494, 8.159, 6.072], [8.336, 3.964, 6.128], [2.587, 10.1, 11.362], [6.788, 7.422, 5.843], [3.607, 4.218, 10.836], [6.809, 1.23, 9.809], [1.965, 8.165, 13.53], [6.843, 3.628, 5.554], [1.376, 7.27, 12.29], [5.447, 9.029, 10.493], [7.87, 4.234, 11.842], [5.431, 5.767, 13.198], [1.699, 9.243, 10.326], [8.656, 5.58, 6.024], [8.731, 8.678, 10.349], [0.212, 9.227, 6.424], [1.39, 5.658, 12.21], [4.4, 2.756, 8.4], [0.934, 2.35, 13.335], [8.275, 7.118, 6.504], [8.96, 7.373, 9.497], [4.174, 9.717, 11.238], [4.267, 8.167, 5.061], [3.259, 9.254, 5.811], [3.869, 7.798, 8.18], [1.657, 8.867, 5.7], [5.261, 3.991, 5.814], [6.665, 1.628, 11.386], [8.439, 6.029, 10.312], [6.42, 8.095, 11.461], [4.216, 2.88, 5.189], [6.399, 10.144, 9.805], [6.964, 1.602, 12.989], [9.162, 4.658, 11.008], [3.426, 3.21, 9.588], [1.594, 2.156, 5.583], [10.28, 0.24, 5.936], [2.362, 7.375, 8.607], [4.859, 7.977, 9.428], [2.992, 9.493, 15.37], [8.092, 7.309, 8.124], [9.779, 3.673, 9.863], [4.971, 4.965, 10.539], [-0.037, 0.201, 14.296], [3.715, 9.208, 7.382], [9.998, 1.725, 13.944], [8.466, 8.717, 13.034], [5.203, 6.975, 5.74], [-0.116, 5.097, 11.971], [8.313, 3.641, 7.709], [6.66, 10.567, 13.586], [7.281, 9.155, 14.105], [0.012, 2.103, 7.734], [0.053, 7.106, 9.45], [4.516, 6.73, 7.18], [3.172, 1.799, 5.86], [5.078, 5.465, 5.115], [3.427, 1.845, 7.471], [2.104, 9.68, 12.898], [8.435, 9.303, 15.282], [3.462, 0.288, 5.304], [4.916, 3.97, 7.427], [6.105, 2.653, 13.829], [8.309, 1.573, 9.247], [9.313, 2.744, 8.602], [4.866, 6.949, 14.182], [0.502, 9.185, 8.042], [7.419, 0.724, 17.031], [3.729, 4.196, 20.889], [1.253, 2.44, 22.647], [4.062, 5.945, 22.701], [9.312, 2.438, 22.701], [1.253, 5.943, 22.647], [3.113, 2.577, 15.147], [8.769, 6.044, 17.261], [2.619, 9.442, 21.174], [6.502, 9.444, 22.645], [5.207, 7.691, 22.275], [-0.045, 4.188, 22.276], [3.729, 0.693, 20.89], [1.202, 7.693, 20.688], [-0.046, 7.689, 22.275], [4.549, 7.759, 17.156], [-0.2, 2.698, 18.376], [-0.042, 0.688, 22.276], [7.87, 9.441, 21.174], [9.866, 2.665, 15.317], [5.085, 5.898, 18.746], [8.982, 0.69, 20.889], [3.583, 2.46, 17.326], [6.452, 7.689, 20.688], [2.081, 0.879, 17.01], [1.253, 9.44, 22.647], [-0.224, 9.416, 18.862], [6.503, 5.944, 22.648], [-0.234, 5.671, 15.814], [2.28, 9.396, 18.856], [6.254, 4.176, 18.542], [5.066, 2.465, 18.861], [4.663, 0.752, 17.05], [0.913, 7.691, 18.566], [1.041, 4.263, 18.674], [2.618, 5.945, 21.174], [5.204, 0.691, 22.276], [4.061, 9.441, 22.7], [6.5, 2.44, 22.646], [3.579, 9.544, 17.239], [8.732, 9.45, 17.373], [9.312, 5.939, 22.698], [1.202, 4.192, 20.691], [4.366, 5.869, 15.321], [7.868, 2.438, 21.175], [7.869, 5.94, 21.173], [4.059, 2.445, 22.702], [7.56, 9.455, 19.031], [2.325, 2.501, 19.025], [7.462, 7.614, 17.134], [8.979, 4.187, 20.89], [7.625, 2.433, 18.986], [2.619, 2.444, 21.174], [6.452, 0.691, 20.689], [3.447, 3.3, 12.226], [5.204, 4.193, 22.277], [8.707, 2.29, 17.167], [6.449, 4.193, 20.691], [7.601, 5.891, 19.038], [1.202, 0.694, 20.689], [8.98, 7.69, 20.886], [6.085, 7.71, 18.605], [10.004, 7.828, 16.985], [2.117, 4.243, 16.954], [6.115, 0.72, 18.593], [4.772, 4.097, 17.042], [3.73, 7.693, 20.887], [9.312, 9.439, 22.7], [0.826, 0.703, 18.545], [1.912, 7.196, 16.844], [3.645, 5.928, 17.252], [5.062, 9.495, 18.834], [7.944, 8.604, 11.594], [9.904, 0.6, 17.107], [2.104, 0.679, 14.755], [0.987, 4.108, 15.092], [2.165, 2.324, 12.232], [3.492, 7.617, 13.672], [2.364, 5.938, 19.053], [9.791, 9.209, 14.278], [6.527, 5.791, 11.453], [6.077, 8.064, 14.413], [8.613, 1.759, 13.154], [2.32, 5.207, 10.965], [2.291, 1.148, 11.339], [7.808, 4.204, 17.027], [4.477, 3.898, 14.039], [0.644, 8.157, 14.566], [-0.23, 5.849, 18.636], [0.537, 7.161, 15.885]]}, "run_times": ["melt and quench of 2 cells with the learned potential PET-MAD, 64 runs (162 atoms): 2,107 to 5,176 s each on 4 vCPUs (AMD EPYC, Intel Xeon).", "r²SCAN relaxation, 128 runs (162 atoms): 114 to 849 s each on 16 vCPUs (AMD EPYC, Intel Xeon).", "HSE06 single point, 4 runs (162 atoms): 663 to 802 s each on 16 vCPUs (Intel Xeon)."]}